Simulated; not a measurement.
{"formula": "HfFeRhGa", "space_group": "F-43m", "property": "surface energy and work function", "of": {"face": "(1 0 0)", "terminations": ["half a plane of FeRh, with HfGa at 1.53 Å beneath it as cut", "half a plane of FeRh, with HfGa at 1.53 Å beneath it as cut"]}, "method": {"name": "r²SCAN on a slab", "program": "dft", "known_error": "In our r²SCAN tests on four faces of Fe and Ni, work functions were 0.25 to 1.0 eV too low, and Fe's mean surface energy matched measurement; other magnets' are untested."}, "notes": ["The slab was started in the crystal's magnetic order, and no other was tried at the face.", "The surface stress is rough: in our test on one face of a metal, it went from 0.8 to 1.9 N/m with the mesh and the thickness.", "The moments are sizes, for each element's outermost atoms, however deep those lie. Each is within a sphere whose radius is about 0.4 of its atom's shortest bond, so a change in that bond at the face changes the value by that alone.", "The cut leaves half of one plane on each side, and a face that ends in a whole plane can have very different values.", "The cut breaks 21.2 Fe–Rh (3.07 Å), 10.6 Fe–Ga (2.65 to 2.66 Å), 10.6 Hf–Fe (2.66 Å), 10.6 Hf–Ga (3.07 Å), 10.6 Hf–Rh (2.66 Å) and 10.6 Rh–Ga (2.66 Å) bonds per nm², for the two new faces together.", "The slab's two sides end in the same planes, but their atoms may lie differently, so its energy and stress are their means, and any pair of numbers has one for each.", "The slab is bare and stoichiometric. A learned potential (PET-OMat) chose its cut and starting positions, from which r²SCAN relaxed it, with its middle held. A reconstruction may have been missed, and no other thickness was tried.", "The values leave out spin–orbit coupling.", "The remaining notes are on the crystal's structure and ground state.", "r²SCAN puts the magnetic metals Cr, Fe and Co too low in energy beside many of their compounds, so one that has been made can seem unstable, most of all where that element is among its competing phases.", "r²SCAN can give a metal moments that are too large, or that the real one lacks, and can choose the wrong order."], "values": {"mean_surface_energy_J_per_m2": 2.24, "work_function_eV": [4.05, 4.08], "mean_tensile_surface_stress_averaged_over_directions_N_per_m": 3.2, "outer_atoms_move_out_from_slab_middle_A": [{"Fe": -0.04, "Rh": -0.17}, {"Fe": 0.13, "Rh": -0.14}], "moment_within_spheres_of_topmost_atoms_μB": [{"Fe": 2.8}, {"Fe": 3.05}], "their_moment_within_spheres_in_the_crystal_μB": [{"Fe": 1.08}, {"Fe": 1.08}]}, "structure": {"cell": {"a": 6.139}, "sites": [["Hf", "4a", 0, 0, 0], ["Fe", "4c", 0.25, 0.25, 0.25], ["Rh", "4d", 0.75, 0.75, 0.75], ["Ga", "4b", 0.5, 0.5, 0.5]], "relaxed_in": "r²SCAN", "starting_structure": "a calculated one from the Open Quantum Materials Database", "slab": {"atoms": 32, "thickness_A": 12.3, "surface_cell": {"a": 4.34, "b": 8.68, "gamma": 90.0}}}, "ground_state": {"method": "r²SCAN", "program": "dft", "energy_above_hull_meV_per_atom": 107, "magnetic_order": "antiferromagnetic"}, "notes_on_the_results": {"notes": ["Another cut of this face gives 2.2 J/m², as the mean of its two sides."]}, "run_times": {"this_property": ["The learned potential PET-OMat, first guess at the structure, which DFT may not use (8 atoms): 9 s on 4 vCPUs (AMD EPYC).", "The learned potential PET-OMat, screening and relaxations of candidate slabs, 3 runs (at most 96 atoms): from 27 s (1 face) to 82 s (8 faces) on 16 vCPUs, summing to 2.5 min.", "r²SCAN relaxation in a fixed cell, 5 runs (spin-polarised, cell with vacuum): from 41 s (16 atoms, 81 k-points, 5 steps) to 12 min (32 atoms, 45 k-points, 6 steps) on 16 vCPUs, summing to 19 min.", "r²SCAN single point, 9 runs (spin-polarised): from 50 s (8 atoms, 1,690 k-points) to 8.9 min (32 atoms, 91 k-points, cell with vacuum) on 16 vCPUs, summing to 33 min.", "Together these used 14 vCPU-hours.", "These runs were for 5 cuts of its faces together."]}}